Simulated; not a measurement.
{"subject": "A step of wet etching: the Si–H bond of SiH(GeH₃)₂–H, attacked in water by water, helped by NH₃, with 3 further water molecules", "context": "The cluster is a free molecule that stands for one site of SiGe, with no lattice to hold it. The etchant is met in ammonia and the SC-1 clean. Clusters and etchants are crossed systematically, so this needn't be a workable etch, and one step's rate isn't a film's etch rate.", "cluster_smiles": "[GeH3][SiH:1]([GeH3])[H:2]", "etchant_smiles": "[OH2:3].N", "numbered_atoms": "1 is the centre, 2 leaves it, and 3 or an atom like it attacks. Protons on N, O, S and halogens are free to move, so the names are of the starting forms.", "total_charge": 0, "method": {"search": "A learned potential (OrbMol-v2), with a correction for the solvent that we fitted to DFT, searched at random for the complexes, intermediates and saddles, with protons passing directly or by way of the other molecules. It kept only paths on which the named etchant breaks the named bond, though a water may bind the centre too, and which leave the cluster's other bonds whole. So an attack by another of the molecules, on another bond or on a capping group may be faster. Most of that search ran on a quicker network that we taught to copy the potential, which then refined the lowest. All structures are closed shells, so no path by way of radicals, or of the solid's own electrons and holes, was searched.", "structures_and_vibrations": "B3LYP-D4 in PySCF, in a C-PCM continuum of water with SMD's radii (but at least 2 Å for metals), then converged the lowest candidates, followed each saddle downhill to both its ends by relaxations in short steps, and gave the vibrations, by differences of its forces. Its basis is def2-SVP on H to F, and def2-TZVP on heavier atoms without the main groups' f functions, with diffuse functions on N, chalcogens and halogens. Every structure, vibration and energy here is from DFT or beyond. ", "energies": "Final energies are single points by PySCF, in the def2-TZVPD basis with density fitting, in SMD's continuum of water at 25 °C, with SMD18's radii for Br and I and at least 2 Å for each metal. Elements past Kr have def2's scalar-relativistic core potentials, and there is no other relativity, no spin–orbit coupling and no counterpoise correction. The second continuum is C-PCM, with 1.2 times the van der Waals radii (1.32 Å for H, and at least 2.4 Å for metals) and no surface tensions. The values in a vacuum are on the same structures. There most ions with two or more negative charges don't bind their last electrons, which only the basis holds in. CCSD(T) is a composite estimate of its basis limit in a vacuum, with ωB97M-V's solvation energy added: Hartree–Fock in quadruple zeta, MP2's correlation extrapolated from triple and quadruple zeta (both by PySCF), and Psi4's DLPNO-CCSD(T) less its local MP2 in triple zeta, with its normal cut-offs, but for a tight one on pairs and looser ones on triples. The bases are jun-cc-pV(n+d)Z for H, B to F and Al to Cl, cc-pwCVnZ for the d block, and aug-cc-pwCVnZ less its highest diffuse shell for the heavier p block, with core potentials from Cu on. The d block's outer cores and the heavier p block's d shells are correlated, and other cores are frozen. On 14 small reactions of ours, the local approximation was 0.014 eV (0.6% of their mean size) from canonical CCSD(T) on average, and at most 0.04 eV (3%), and bound every complex a little too weakly. ωB97M-V was repeated in def2-QZVPPD, as a check of the basis. Psi4 repeated ωB97M-V as a second code, with PCMSolver's IEF-PCM on the same spheres, in the median of five tilings. It began from PySCF's orbitals in a small basis, and took from PySCF SMD's surface tensions and any core potentials' integrals.", "charges_and_bond_orders": "Charges, Wiberg's bond orders (both in intrinsic atomic orbitals) and frontier levels are ωB97M-V's in SMD. Atoms are numbered by their lines in that point's own structure, and angles are in degrees.", "free_energies": "A free energy adds to each method's energy the zero-point and thermal terms of a rigid rotor and harmonic oscillator, with Grimme's free-rotor entropy for soft modes, at 1 mol/L. Each state is the lowest arrangement that was found for it, with no symmetry number or entropy of conformers, so values are for one bond. Changes of conformer and of hydrogen bonds, the moves of protons away from an intermediate's centre or within the reactants' and products' complexes, and a metal's uptake of water are all taken to be fast.", "barriers_and_rates": "The barrier is the largest rise in free energy along the path, from the separate reactants, their complex, or any intermediate that is reached before that rise's top. B3LYP-D4, with estimated thermal terms, judges which minima off the path are so reached. But where such a minimum seemed deep enough to raise the barrier, and its way in lay within about 30 kJ/mol of that top, ωB97M-V at 25 °C settles it for all methods. Every method's barrier is along the path that is lowest by ωB97M-V, which needn't be its own lowest. Rates are Eyring's, with no tunnelling or recrossing. The continuum is that of pure water at 25 °C at every temperature, which is a rough stand-in for a hot or concentrated bath, and its own entropy is counted in the energy. Bringing molecules together costs a gas's entropy here, so a barrier from the separate reactants probably grows too fast with temperature, by roughly 15 kJ/mol in 100 K, and these rates give no reliable activation energy."}, "known_errors": "These calculations missed their check against measurements, in every method. On 31 measured rates of molecules in water, ωB97M-V's barriers are 13 kJ/mol (17%) off on average, which is over a hundredfold in rate. It orders 49 of 53 clearly different pairs of molecules' rates rightly, but its differences are about as far off as the measured ones are large. Against 19 etch rates of Si, Ge and their compounds, each taken as one site's barrier, it's 27 kJ/mol (30%) off, and orders only 16 of 21 clear pairs rightly, so it doesn't predict selectivities. Its 22 activation energies are 30 kJ/mol (51%) too low on average. No molecule tested an oxidation, fluoride's attack on Si, or any bond of Si or Ge but Si–O, and nothing tested HfO₂, ZrO₂, a low-k film or any III–V compound but AlN. For Si–Si and Si–H bonds, ωB97M-V's barriers are 4 kJ/mol (5%) off on average against five etch rates of silicon, in baths with no oxidant. Water's own path also runs in such a bath, so a barrier above water's doesn't mean that this etchant slows the step. In our own tests, three new searches in place of the one, with an earlier and less thorough way of following them up, moved 102 barriers by 4 kJ/mol (6%) on average, 13 of them by over 10, and by at most 26. Converging and vibrating the structures again in a triple-zeta basis on every atom moved 21 smaller cases' barriers by 1.2 kJ/mol (1.4%) on average, and by at most 4. The forces leave out the grid's response. Adding it, on a finer grid, moved 34 structures' free energies by 0.3 kJ/mol on average (0.4% of a typical barrier), and by at most 3.", "separate_reactants": {"about": "The zero of every level is the cluster alone at 1 mol/L, and the etchant together with its waters at 1 mol/L, each in the continuum.", "cluster": {"centre": "Si2", "centre's_charge": 0.28, "centre's_neighbours": [{"atoms": "Si2–H7", "group": "H, which leaves", "length_ang": 1.488, "bond_order": 0.96, "charge": -0.12}, {"atoms": "Si2–Ge1", "group": "GeH₃", "length_ang": 2.391, "bond_order": 1.0, "charge": 0.23, "angle_from_the_leaving_atom": 110}, {"atoms": "Si2–Ge3", "group": "GeH₃", "length_ang": 2.39, "bond_order": 1.0, "charge": 0.23, "angle_from_the_leaving_atom": 110}, {"atoms": "Si2–H8", "group": "H", "length_ang": 1.488, "bond_order": 0.96, "charge": -0.12, "angle_from_the_leaving_atom": 108}], "highest_filled_eV": -9.557, "lowest_empty_eV": 1.316}, "etchant_with_its_waters": {"molecules": "NH₃ + 4 H₂O", "highest_filled_eV": -10.638}}, "mechanism": "associative: the centre takes a new group, and the bond breaks afterwards", "lowest_path_found": [{"point": "the reactants' complex", "molecules": "Ge₂SiH₈ + NH₃ + 4 H₂O", "free_energy_at_25_C_kJ_per_mol": {"ωB97M-V": 28.9, "PBE0-D3(BJ)": 27.4, "r²SCAN-D4": 29.3, "LC-ωPBE-D3(BJ)": 27.0, "ωB97M-V in C-PCM": 42.4}, "energy_without_thermal_terms_by_ωB97M-V_kJ_per_mol": -26.8, "centre": "Si2", "centre's_charge": 0.27, "centre's_neighbours": [{"atoms": "Si2–H4", "group": "H, which leaves", "length_ang": 1.484, "bond_order": 0.96, "charge": -0.12}, {"atoms": "Si2–Ge1", "group": "GeH₃", "length_ang": 2.391, "bond_order": 1.0, "charge": 0.23, "angle_from_the_leaving_atom": 110}, {"atoms": "Si2–Ge3", "group": "GeH₃", "length_ang": 2.39, "bond_order": 1.0, "charge": 0.23, "angle_from_the_leaving_atom": 110}, {"atoms": "Si2–H13", "group": "H", "length_ang": 1.488, "bond_order": 0.96, "charge": -0.11, "angle_from_the_leaving_atom": 108}]}, {"point": "saddle 1", "what": "Between the two ends of its descents, Si2–O7 forms and H21 moves from O7 to N6.", "unstable_mode_per_cm": "126i", "that_mode_mostly_changes": ["Si2–O7"], "free_energy_at_25_C_kJ_per_mol": {"ωB97M-V": 80.7, "PBE0-D3(BJ)": 75.6, "r²SCAN-D4": 72.4, "LC-ωPBE-D3(BJ)": 78.8, "ωB97M-V in C-PCM": 79.6}, "energy_without_thermal_terms_by_ωB97M-V_kJ_per_mol": 18.9, "centre": "Si2", "centre's_charge": 0.39, "centre's_neighbours": [{"atoms": "Si2–H4", "group": "H, which leaves", "length_ang": 1.487, "bond_order": 0.93, "charge": -0.14}, {"atoms": "Si2–Ge1", "group": "GeH₃", "length_ang": 2.389, "bond_order": 0.98, "charge": 0.21, "angle_from_the_leaving_atom": 119}, {"atoms": "Si2–Ge3", "group": "GeH₃", "length_ang": 2.391, "bond_order": 0.98, "charge": 0.2, "angle_from_the_leaving_atom": 120}, {"atoms": "Si2–O7", "group": "OH", "length_ang": 2.251, "bond_order": 0.19, "charge": -0.89, "hydrogen_bonds_accepted": 2, "angle_from_the_leaving_atom": 81}, {"atoms": "Si2–H13", "group": "H", "length_ang": 1.535, "bond_order": 0.83, "charge": -0.24, "angle_from_the_leaving_atom": 97}], "other_changing_bonds": [{"atoms": "N6–H21", "length_ang": 1.1, "bond_order": 0.66}, {"atoms": "O7–H21", "length_ang": 1.521, "bond_order": 0.21}]}, {"point": "intermediate 1", "what": "an adduct", "molecules": "Ge₂SiH₉O⁻ + NH₄⁺ + 3 H₂O", "free_energy_at_25_C_kJ_per_mol": {"ωB97M-V": 63.5, "PBE0-D3(BJ)": 60.3, "r²SCAN-D4": 57.7, "LC-ωPBE-D3(BJ)": 70.5, "ωB97M-V in C-PCM": 64.1}, "energy_without_thermal_terms_by_ωB97M-V_kJ_per_mol": 0.6, "centre": "Si2", "centre's_charge": 0.65, "centre's_neighbours": [{"atoms": "Si2–H4", "group": "H, which leaves", "length_ang": 1.485, "bond_order": 0.9, "charge": -0.17}, {"atoms": "Si2–Ge1", "group": "GeH₃", "length_ang": 2.662, "bond_order": 0.63, "charge": -0.08, "angle_from_the_leaving_atom": 85}, {"atoms": "Si2–Ge3", "group": "GeH₃", "length_ang": 2.392, "bond_order": 0.95, "charge": 0.15, "angle_from_the_leaving_atom": 118}, {"atoms": "Si2–O7", "group": "OH", "length_ang": 1.829, "bond_order": 0.44, "charge": -0.88, "hydrogen_bonds_accepted": 2, "angle_from_the_leaving_atom": 91}, {"atoms": "Si2–H13", "group": "H", "length_ang": 1.49, "bond_order": 0.9, "charge": -0.17, "angle_from_the_leaving_atom": 122}]}, {"point": "held point 1", "what": "No lower saddle was found for this part, in which Si2–H4 breaks. In its place this is the structure relaxed with Si2–H4 held apart, from which DFT falls to the bonded side when it's let go.", "force_left_on_that_bond_eV_per_ang": 0.12, "free_energy_at_25_C_kJ_per_mol": {"ωB97M-V": 102.8, "PBE0-D3(BJ)": 97.1, "r²SCAN-D4": 93.4, "LC-ωPBE-D3(BJ)": 102.6, "ωB97M-V in C-PCM": 110.0}, "energy_without_thermal_terms_by_ωB97M-V_kJ_per_mol": 56.7, "centre": "Si2", "centre's_charge": 0.75, "centre's_neighbours": [{"atoms": "Si2–H4", "group": "H, which leaves", "length_ang": 3.016, "bond_order": 0.07, "charge": -0.54}, {"atoms": "Si2–Ge1", "group": "GeH₃", "length_ang": 2.4, "bond_order": 0.95, "charge": 0.18, "angle_from_the_leaving_atom": 72}, {"atoms": "Si2–Ge3", "group": "GeH₃", "length_ang": 2.4, "bond_order": 0.95, "charge": 0.18, "angle_from_the_leaving_atom": 74}, {"atoms": "Si2–O9", "group": "OH", "length_ang": 1.684, "bond_order": 0.71, "charge": -0.91, "hydrogen_bonds_accepted": 0, "angle_from_the_leaving_atom": 174}, {"atoms": "Si2–H13", "group": "H", "length_ang": 1.482, "bond_order": 0.93, "charge": -0.14, "angle_from_the_leaving_atom": 72}]}, {"point": "intermediate 2", "what": "an intermediate with the bond broken and a new group on the centre", "molecules": "Ge₂SiH₈O + NH₄⁺ + H⁻ + 3 H₂O", "free_energy_at_25_C_kJ_per_mol": {"ωB97M-V": 102.7, "PBE0-D3(BJ)": 91.3, "r²SCAN-D4": 85.3, "LC-ωPBE-D3(BJ)": 101.4, "ωB97M-V in C-PCM": 108.3}, "energy_without_thermal_terms_by_ωB97M-V_kJ_per_mol": 44.5, "centre": "Si2", "centre's_charge": 0.76, "centre's_neighbours": [{"atoms": "Si2–H4", "group": "H, which leaves", "length_ang": 5.497, "bond_order": 0, "charge": -0.56}, {"atoms": "Si2–Ge1", "group": "GeH₃", "length_ang": 2.395, "bond_order": 0.95, "charge": 0.18, "angle_from_the_leaving_atom": 80}, {"atoms": "Si2–Ge3", "group": "GeH₃", "length_ang": 2.39, "bond_order": 0.97, "charge": 0.2, "angle_from_the_leaving_atom": 101}, {"atoms": "Si2–O8", "group": "OH", "length_ang": 1.665, "bond_order": 0.76, "charge": -0.91, "hydrogen_bonds_accepted": 1, "angle_from_the_leaving_atom": 37}, {"atoms": "Si2–H13", "group": "H", "length_ang": 1.491, "bond_order": 0.9, "charge": -0.16, "angle_from_the_leaving_atom": 142}]}, {"point": "saddle 2", "what": "Between the two ends of its descents, H20 moves from N6 to H4.", "unstable_mode_per_cm": "1200i", "that_mode_mostly_changes": ["H4–H20", "N6–H20"], "free_energy_at_25_C_kJ_per_mol": {"ωB97M-V": 98.4, "PBE0-D3(BJ)": 85.4, "r²SCAN-D4": 76.7, "LC-ωPBE-D3(BJ)": 97.6, "ωB97M-V in C-PCM": 105.6}, "energy_without_thermal_terms_by_ωB97M-V_kJ_per_mol": 50.1, "note": "By ωB97M-V, with the thermal terms, it lies under a neighbouring minimum, and so is no barrier from that side.", "centre": "Si2", "centre's_charge": 0.77, "centre's_neighbours": [{"atoms": "Si2–H4", "group": "H, which leaves", "length_ang": 5.224, "bond_order": 0, "charge": -0.44}, {"atoms": "Si2–Ge1", "group": "GeH₃", "length_ang": 2.396, "bond_order": 0.96, "charge": 0.18, "angle_from_the_leaving_atom": 106}, {"atoms": "Si2–Ge3", "group": "GeH₃", "length_ang": 2.399, "bond_order": 0.94, "charge": 0.18, "angle_from_the_leaving_atom": 71}, {"atoms": "Si2–O8", "group": "OH", "length_ang": 1.664, "bond_order": 0.76, "charge": -0.92, "hydrogen_bonds_accepted": 1, "angle_from_the_leaving_atom": 46}, {"atoms": "Si2–H13", "group": "H", "length_ang": 1.488, "bond_order": 0.92, "charge": -0.15, "angle_from_the_leaving_atom": 142}], "other_changing_bonds": [{"atoms": "H4–H20", "length_ang": 1.112, "bond_order": 0.41}, {"atoms": "N6–H20", "length_ang": 1.244, "bond_order": 0.48}]}, {"point": "the products' complex", "molecules": "Ge₂SiH₇O⁻ + NH₄⁺ + H₂ + 3 H₂O", "free_energy_at_25_C_kJ_per_mol": {"ωB97M-V": -27.8, "PBE0-D3(BJ)": -28.8, "r²SCAN-D4": -40.8, "LC-ωPBE-D3(BJ)": -30.1, "ωB97M-V in C-PCM": -24.5}, "energy_without_thermal_terms_by_ωB97M-V_kJ_per_mol": -58.1, "centre": "Si2", "centre's_charge": 0.8, "centre's_neighbours": [{"atoms": "Si2–H4", "group": "H₂, which leaves", "length_ang": 3.8, "bond_order": 0, "charge": 0.0}, {"atoms": "Si2–Ge1", "group": "GeH₃", "length_ang": 2.405, "bond_order": 0.92, "charge": 0.14}, {"atoms": "Si2–Ge3", "group": "GeH₃", "length_ang": 2.404, "bond_order": 0.92, "charge": 0.14}, {"atoms": "Si2–O9", "group": "O", "length_ang": 1.618, "bond_order": 0.89, "charge": -1.02, "hydrogen_bonds_accepted": 3}, {"atoms": "Si2–H13", "group": "H", "length_ang": 1.499, "bond_order": 0.88, "charge": -0.18}]}], "barrier": {"at_25_C_kJ_per_mol": {"ωB97M-V": 102.8, "PBE0-D3(BJ)": 97.1, "r²SCAN-D4": 93.4, "LC-ωPBE-D3(BJ)": 102.6, "ωB97M-V in C-PCM": 110.0}, "range_over_the_methods_kJ_per_mol": 16.6, "that_range_as_percent_of_ωB97M-V's_barrier": 16, "by_ωB97M-V_it_runs": "from the separate reactants to held point 1", "its_parts_by_ωB97M-V_kJ_per_mol": {"energy_in_a_vacuum": 75.8, "the_continuum": -19.1, "zero_point_energy": -5.3, "thermal_enthalpy": -0.1, "minus_T_times_entropy": 51.5}, "the_same_rise_by_the_structures'_B3LYP-D4_kJ_per_mol": 116.4, "the_same_rise_in_repeats_kJ_per_mol": {"ωB97M-V/def2-QZVPPD": 104.7, "ωB97M-V by Psi4": 102.3}}, "rates": [{"celsius": 25, "barrier_by_ωB97M-V_kJ_per_mol": 102.8, "log10_of_the_rate_per_second_with_1_mol_per_L_of_etchant": {"ωB97M-V": -5.2, "PBE0-D3(BJ)": -4.2, "r²SCAN-D4": -3.6, "LC-ωPBE-D3(BJ)": -5.2, "ωB97M-V in C-PCM": -6.5}, "log10_of_the_dilute_rate_constant_from_the_separate_reactants_by_ωB97M-V_L_per_mol_s": -5.2}, {"celsius": 80, "barrier_by_ωB97M-V_kJ_per_mol": 113.7, "log10_of_the_rate_per_second_with_1_mol_per_L_of_etchant": {"ωB97M-V": -4.0, "PBE0-D3(BJ)": -3.0, "r²SCAN-D4": -2.4, "LC-ωPBE-D3(BJ)": -3.8, "ωB97M-V in C-PCM": -4.9}}], "another_path": {"mechanism": "associative: the centre takes a new group, and the bond breaks afterwards", "points": ["the reactants' complex", "saddle 1", "intermediate 1", {"point": "saddle 3", "what": "Between the two ends of its descents, Si2–H4 breaks and H19 moves from N6 to H4.", "unstable_mode_per_cm": "1099i", "that_mode_mostly_changes": ["N6–H19", "H4–H19"], "free_energy_at_25_C_kJ_per_mol": {"ωB97M-V": 106.4, "PBE0-D3(BJ)": 93.4, "r²SCAN-D4": 85.7, "LC-ωPBE-D3(BJ)": 103.7, "ωB97M-V in C-PCM": 108.1}, "energy_without_thermal_terms_by_ωB97M-V_kJ_per_mol": 54.0, "centre": "Si2", "centre's_charge": 0.65, "centre's_neighbours": [{"atoms": "Si2–H4", "group": "H₂, which leaves", "length_ang": 1.908, "bond_order": 0.29, "charge": -0.28}, {"atoms": "Si2–Ge1", "group": "GeH₃", "length_ang": 2.398, "bond_order": 0.95, "charge": 0.17, "angle_from_the_leaving_atom": 85}, {"atoms": "Si2–Ge3", "group": "GeH₃", "length_ang": 2.391, "bond_order": 0.95, "charge": 0.2, "angle_from_the_leaving_atom": 78}, {"atoms": "Si2–O7", "group": "OH", "length_ang": 1.756, "bond_order": 0.55, "charge": -0.9, "hydrogen_bonds_accepted": 1, "angle_from_the_leaving_atom": 176}, {"atoms": "Si2–H13", "group": "H", "length_ang": 1.482, "bond_order": 0.91, "charge": -0.15, "angle_from_the_leaving_atom": 82}], "other_changing_bonds": [{"atoms": "H4–H19", "length_ang": 1.006, "bond_order": 0.44}, {"atoms": "N6–H19", "length_ang": 1.339, "bond_order": 0.41}], "other_imaginary_modes_counted_as_real_per_cm": ["66i"]}, "the products' complex"], "barrier_at_25_C_kJ_per_mol": {"ωB97M-V": 106.4, "PBE0-D3(BJ)": 93.4, "r²SCAN-D4": 85.7, "LC-ωPBE-D3(BJ)": 103.7, "ωB97M-V in C-PCM": 108.1}}, "net_reaction": {"about": "That bond's reaction with the neutral reagent, between separate molecules in the continuum with no explicit water, each at 1 mol/L but for water, which is pure. Against eight measured equilibria, ωB97M-V's net reactions are 28 kJ/mol (109%) too favourable for the four in which HF replaces a borate's OH, and 6 (47%) off on average for the rest.", "smiles": "O + [GeH3][SiH2][GeH3] >> O[SiH]([GeH3])[GeH3] + [H][H]", "free_energy_at_25_C_kJ_per_mol": {"ωB97M-V": -44.1, "PBE0-D3(BJ)": -37.1, "r²SCAN-D4": -49.0, "LC-ωPBE-D3(BJ)": -40.0, "CCSD(T)": -42.7, "ωB97M-V in C-PCM": -51.6}, "energy_without_thermal_terms_by_ωB97M-V_kJ_per_mol": -31.4}, "starts_in_the_search": 9129, "doubts": ["Some of these results are doubtful; see the notes after them."], "series": ["Si–H, with H or GeH₃ on the centre, in which what changes is the number of GeH₃ groups on the centre", "MH–H with two M′H₃ groups, in which what changes is the elements M and M′", "SiH(GeH₃)₂–H with each etchant"], "structures_ang": {"the separate cluster": ["Ge -1.961 -0.333 0.190", "Si 0.163 0.576 0.803", "Ge 1.845 -0.081 -0.761", "H -2.370 0.162 -1.212", "H -1.897 -1.874 0.157", "H -3.062 0.081 1.189", "H 0.534 0.108 2.167", "H 0.075 2.062 0.844", "H 1.973 -1.617 -0.805", "H 3.225 0.506 -0.394", "H 1.476 0.410 -2.177"], "the reactants' complex": ["Ge -2.169 0.268 -2.427", "Si -1.073 -1.253 -0.943", "Ge -2.203 -1.253 1.163", "H 0.350 -0.868 -0.768", "O 3.113 1.030 -0.813", "N 1.560 -2.040 1.987", "O 1.732 0.634 1.601", "O 0.956 2.415 -2.014", "O -0.203 2.197 0.464", "H -1.271 0.631 -3.631", "H -2.536 1.575 -1.696", "H -3.471 -0.358 -2.970", "H -1.108 -2.622 -1.527", "H -1.646 -2.319 2.129", "H -2.076 0.126 1.843", "H -3.705 -1.540 0.953", "H 2.419 1.501 -1.323", "H 0.652 -2.336 2.354", "H 1.684 -2.524 1.094", "H 2.271 -2.408 2.622", "H 1.657 -0.365 1.776", "H 2.126 1.014 2.401", "H 0.423 1.587 0.927", "H 2.691 0.878 0.061", "H 0.419 2.320 -1.189", "H 0.492 1.887 -2.682", "H -1.084 1.820 0.609"], "intermediate 1": ["Ge -1.722 3.251 -0.368", "Si 0.256 1.476 -0.522", "Ge -1.007 0.378 -2.231", "H -0.077 1.158 0.890", "O 2.289 -0.401 2.066", "N 1.057 -2.381 -0.625", "O 1.668 0.316 -0.468", "O -0.188 -1.204 2.929", "O -1.415 -2.167 0.690", "H -3.183 2.788 0.018", "H -2.056 4.184 -1.598", "H -1.501 4.356 0.742", "H 1.114 2.639 -0.884", "H -1.381 1.342 -3.383", "H -0.325 -0.854 -2.893", "H -2.348 -0.139 -1.649", "H 2.914 -1.140 2.024", "H 0.712 -0.907 2.637", "H 1.006 -2.740 -1.584", "H 1.376 -1.376 -0.630", "H 1.710 -2.956 -0.083", "H 2.150 -0.122 1.122", "H 2.381 0.531 -1.090", "H -0.598 -0.415 3.316", "H -1.047 -1.759 1.515", "H -1.890 -1.451 0.239", "H 0.106 -2.408 -0.181"], "held point 1": ["Ge 0.904 -2.846 -1.510", "Si 2.393 -1.177 -0.642", "Ge 1.528 1.047 -0.896", "H -0.130 -1.091 1.008", "O -0.803 2.888 1.778", "N -2.213 -0.560 -0.275", "O -0.383 0.445 2.871", "O -2.725 2.227 -0.041", "O 3.886 -1.291 -1.415", "H 1.592 -3.600 -2.676", "H -0.393 -2.234 -2.079", "H 0.508 -3.903 -0.458", "H 2.747 -1.454 0.770", "H 1.686 1.879 0.395", "H 0.044 1.076 -1.308", "H 2.323 1.782 -2.006", "H -2.052 2.516 0.629", "H -0.605 2.008 2.197", "H -2.069 -0.802 -1.260", "H -2.443 0.456 -0.192", "H -2.988 -1.121 0.093", "H -0.255 -0.213 2.096", "H -0.004 3.099 1.271", "H -1.301 -0.790 0.285", "H -3.583 2.447 0.351", "H 0.434 0.376 3.389", "H 3.904 -1.163 -2.375"], "intermediate 2": ["Ge -2.186 -1.186 -1.596", "Si -2.318 0.239 0.325", "Ge -2.655 2.510 -0.338", "H 3.136 -0.170 -0.226", "O 2.861 -0.870 2.153", "N 1.323 1.600 0.050", "O 0.475 -2.024 1.373", "O -0.893 0.209 1.186", "O 1.573 -1.888 -1.164", "H -1.905 -2.654 -1.210", "H -1.051 -0.720 -2.535", "H -3.506 -1.146 -2.396", "H -3.452 -0.212 1.182", "H -3.981 2.664 -1.111", "H -1.505 2.969 -1.260", "H -2.694 3.458 0.881", "H 3.040 -0.596 1.197", "H 3.586 -1.474 2.377", "H 1.041 1.977 -0.861", "H 2.110 0.869 -0.083", "H 1.302 -1.696 1.803", "H 0.750 -2.097 0.427", "H 0.501 1.145 0.503", "H 1.661 2.369 0.638", "H -0.418 -0.674 1.302", "H 0.988 -1.419 -1.780", "H 2.219 -1.185 -0.837"], "the products' complex": ["Ge -3.061 0.272 -0.242", "Si -1.064 -0.045 -1.542", "Ge -0.760 -2.410 -1.845", "H -0.652 -1.497 1.945", "O 2.583 0.255 2.365", "N 0.185 1.630 1.621", "O 2.304 -0.823 -0.131", "O 1.516 2.713 -1.894", "O 0.224 0.643 -0.845", "H -3.352 1.770 0.030", "H -4.315 -0.308 -0.939", "H -2.964 -0.411 1.143", "H -1.352 0.522 -2.899", "H -0.534 -3.137 -0.498", "H 0.467 -2.738 -2.732", "H -1.986 -3.079 -2.514", "H 2.478 -0.430 3.043", "H 0.263 2.651 1.628", "H 0.138 1.263 0.609", "H -0.657 1.356 2.136", "H 1.025 1.206 2.070", "H 1.501 -0.299 -0.434", "H 2.018 -1.749 -0.144", "H 2.383 2.371 -2.158", "H 0.040 -1.420 2.253", "H 2.539 -0.228 1.499", "H 1.032 1.920 -1.524"]}, "notes_on_the_results": {"doubts": ["The highest point of the climb is held point 1, and no saddle, so the barrier is only a rough one."]}, "run_times": ["search by a learned potential (OrbMol-v2) plus a model of solvation (27 atoms): 1,132 s on 32 vCPUs (AMD EPYC).", "convergence of saddles, with the descents to their ends, by B3LYP-D4 in C-PCM water, in PySCF, 4 runs (27 atoms): 682 to 817 s each on 8 vCPUs (AMD EPYC).", "relaxation of the lowest candidates by B3LYP-D4 in C-PCM water, in PySCF, 4 runs (27 atoms): 482 to 556 s each on 8 vCPUs (AMD EPYC, Intel Xeon).", "vibrations by B3LYP-D4 in C-PCM water, in PySCF, 8 runs (27 atoms): 655 to 1,771 s each on 16 vCPUs (AMD EPYC, Intel Xeon).", "def2-TZVPD single points in PySCF, in four functionals in SMD water, and in ωB97M-V also in C-PCM and a vacuum, 13 runs (2 to 27 atoms): 5 to 1,308 s each on 4 vCPUs (AMD EPYC, Intel Xeon).", "search by a learned potential (OrbMol-v2) plus a model of solvation, 3 runs (11 to 16 atoms): 15 to 433 s each on 16 vCPUs (AMD EPYC, Intel Xeon).", "relaxation of the lowest candidates by B3LYP-D4 in C-PCM water, in PySCF, 5 runs (2 to 16 atoms): 12 to 155 s each on 4 vCPUs (AMD EPYC).", "vibrations by B3LYP-D4 in C-PCM water, in PySCF, 5 runs (2 to 16 atoms): 4 to 295 s each on 4 vCPUs (AMD EPYC).", "search by a learned potential (OrbMol-v2) plus a model of solvation, 2 runs (2 to 3 atoms): 10 to 13 s each on 4 vCPUs (AMD EPYC).", "ωB97M-V/def2-QZVPPD single point in SMD water, in PySCF, 8 runs (27 atoms): 224 to 367 s each on 16 vCPUs (AMD EPYC, Intel Xeon).", "ωB97M-V/def2-QZVPPD single point in SMD water, in PySCF, 2 runs (11 to 16 atoms): 48 to 89 s each on 4 vCPUs (AMD EPYC)."]}